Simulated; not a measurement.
{"formula": "C14H12CuN6O2S2", "space_group": "P-1", "property": "magnetic ground state among collinear orders", "method": {"name": "r²SCAN+rVV10", "program": "dft", "known_error": "On insulators without a U in our tests, it told rightly whether a magnet has a net moment or is an antiferromagnet in 124 of 135, missed measured ordered moments by 0.4 μB on average, and gave an order to 9 of 22 that really have none. Its competing phases and elements may have used any of our builds. Put on one zero, their energies agreed within 0.13 meV per atom in nine of ten, but about one magnetic run in fifty ended in another state."}, "notes": ["The moments are spins alone, and a site's is that within a sphere whose radius is about 0.4 of its atom's shortest bond.", "A label such as N1 counts that element's sites, in the structure's order.", "r²SCAN binds monovalent Cu in oxides too weakly against divalent Cu and the metal, by about 0.1 eV for each Cu atom in our test against measurement. So it makes Cu₂O unstable against CuO and Cu, though the real one is stable.", "Without a U, the gap in r²SCAN+rVV10 of a compound with moments on an open d shell can be several times too narrow."], "caution": "Some of these results are doubtful; see the notes after them.", "structure": {"cell": {"a": 6.513, "b": 7.092, "c": 9.564, "alpha": 98.11, "beta": 92.99, "gamma": 109.02}, "sites": [["Cu", "1a", 0, 0, 0], ["C", "2i", 0.0694, 0.1573, 0.7498], ["C", "2i", 0.1664, 0.9644, 0.2595], ["C", "2i", 0.1733, 0.2585, 0.6458], ["C", "2i", 0.1767, 0.7274, 0.727], ["C", "2i", 0.3927, 0.2548, 0.898], ["C", "2i", 0.3969, 0.3605, 0.6715], ["C", "2i", 0.4918, 0.641, 0.2014], ["O", "2i", 0.2336, 0.0534, 0.1573], ["N", "2i", 0.1786, 0.1571, 0.8731], ["N", "2i", 0.2319, 0.7774, 0.6185], ["N", "2i", 0.2988, 0.9793, 0.3726], ["H", "2i", 0.0821, 0.2598, 0.5479], ["H", "2i", 0.2516, 0.9009, 0.4542], ["H", "2i", 0.3174, 0.562, 0.1782], ["H", "2i", 0.4601, 0.0638, 0.3732], ["H", "2i", 0.4846, 0.4411, 0.5929], ["H", "2i", 0.4719, 0.2474, 0.9986], ["S", "2i", 0.102, 0.6592, 0.8771]], "relaxed_in": "r²SCAN+rVV10", "starting_structure": "a measured one from the Crystallography Open Database"}, "values": {"magnetic_order": "ferromagnetic", "kind_of_order_is_decided_in_this_method": false, "net_moment_μB_per_formula_unit": 1.0, "magnetisation_T": 0.028, "site_moments_μB": {"Cu": 0.67, "O": 0.05, "N1": 0.05}}, "ground_state": {"method": "r²SCAN+rVV10", "program": "dft", "energy_above_hull_meV_per_atom": 207}, "notes_on_the_results": {"notes": ["The lowest orders that were compared lie within 1 meV per magnetic atom of each other, so in this method the crystal would order only below about 10 K, if at all, unless other pairs of spins couple more strongly.", "Its volume ends 6% smaller than in the measured structure from which it began. The calculation leaves out thermal and zero-point expansion.", "The magnetic order is undecided, since the lowest states are too close to rank with confidence. One of them has opposed spins and no net moment, and the values are for another.", "This is the lowest state found from nine collinear starts. With the full k-points, and relaxed only where that promised a gain, the best other state, in which the share of Cu–Cu pairs that are opposed is all at 6.51 Å, all at 7.09 Å and all at 9.56 Å, lies within 0.1 meV per Cu of it."]}}